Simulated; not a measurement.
{"formula": "TlBi2NbO6", "space_group": "R3", "property": "orbital make-up of the electronic states", "method": {"name": "r²SCAN, with Löwdin's projections of the states", "program": "our DFT code", "known_error": "In our tests on 61 crystals, our DFT code and VASP agreed within 0.05 eV on a centre and 1 point on a share nine times in ten, but another choice of orbitals often changes a share by 10 to 60% of itself, and typically moves a centre by 0.1 eV, or by 0.3 for an early metal's d and 0.7 for a metal's p."}, "notes": ["Our DFT code projects the states on free atoms' orbitals, made orthogonal by Löwdin's method, and our own script averages over energy, so counts and shares are approximate.", "A shell's centre is the mean energy of the middle 80% of its filled states, over all its element's atoms, and its marks are the means around their 10% and 90% points. Its count includes its share of the bonds, so a formally empty shell has one too.", "What a shell has below the lowest energy that is counted, as in the 2s bands of N, O and F, is left out, so its count can be short.", "Energies are from the valence-band top, and states are counted down to −12 eV, or −17 for Tl 6s and Bi 6s. A shell may have gaps between its marks, so its centre is a mean and needn't be a level. Weight in a distant band can pull a mark far out, and the centre too.", "The shares of the highest filled and the lowest empty state are means over any states that are degenerate with them. Those within 0.3 eV can differ, since a flatter band nearby can outweigh that state.", "The rest of the states lies in shells that aren't named, such as most elements' outer s, or in no orbital, as between the atoms. Most metals' empty p shells aren't projected on, so their neighbours' counts and shares take in part of that weight.", "These states are calculated without spin–orbit coupling, which would split Bi 6p and Tl 6p.", "The remaining notes are on the crystal's structure and ground state.", "With spin–orbit coupling a gap in r²SCAN is usually too narrow, so it needn't be nearer the real one than the gap without."], "caution": "The crystal's structure or ground state is in some doubt; see the notes after the results.", "values": {"filled_shells": {"Tl 6s": {"electrons_per_atom": 1.9, "centre_eV": -3.27, "lower_mark_eV": -5.1, "upper_mark_eV": -0.4}, "Tl 6p": {"electrons_per_atom": 0.6, "centre_eV": -2.56, "lower_mark_eV": -6.1, "upper_mark_eV": -0.7}, "Bi 6s": {"electrons_per_atom": 1.7, "centre_eV": -7.79, "lower_mark_eV": -9.5, "upper_mark_eV": -0.7}, "Bi 6p": {"electrons_per_atom": 1.3, "centre_eV": -3.39, "lower_mark_eV": -4.9, "upper_mark_eV": -1.1}, "Nb 4d": {"electrons_per_atom": 2.5, "centre_eV": -3.66, "lower_mark_eV": -5.5, "upper_mark_eV": -1.6}, "O 2p": {"electrons_per_atom": 4.9, "centre_eV": -2.24, "lower_mark_eV": -4.8, "upper_mark_eV": -0.6}}, "shares_within_0.3_eV_of_the_valence_band_top_percent": {"O 2p": 73, "Bi 6s": 12, "Bi 6p": 5, "Tl 6s": 5, "Nb 4d": 2, "Tl 6p": 1, "the rest": 2}, "shares_within_0.3_eV_of_the_conduction_band_bottom_percent": {"Nb 4d": 37, "Tl 6p": 22, "Bi 6p": 21, "O 2p": 11, "Tl 6s": 1, "Bi 6s": 1, "the rest": 7}, "shares_of_the_highest_filled_state_percent": {"O 2p": 79, "Bi 6s": 6, "Tl 6s": 6, "Tl 6p": 3, "Bi 6p": 2, "the rest": 3}, "shares_of_the_lowest_empty_state_percent": {"Nb 4d": 32, "Tl 6p": 32, "Bi 6p": 18, "O 2p": 11, "Bi 6s": 1, "the rest": 6}}, "structure": {"cell": {"a": 5.799, "c": 17.912}, "sites": [["Tl", "3a", 0, 0, 0], ["Bi", "3a", 0, 0, 0.2202], ["Bi", "3a", 0, 0, 0.7658], ["Nb", "3a", 0, 0, 0.557], ["O", "9b", 0.0788, 0.7558, 0.495], ["O", "9b", 0.1103, 0.3524, 0.2863]], "relaxed_in": "r²SCAN", "starting_structure": "a calculated one from the Alexandria database"}, "ground_state": {"method": "r²SCAN", "program": "our DFT code", "energy_above_hull_meV_per_atom": 77, "magnetic_order": "none"}, "notes_on_the_results": {"notes": ["The remaining notes are on the crystal's structure and ground state.", "The crystal's relaxation moved far from the starting structure.", "Without spin–orbit coupling, a wide gap in r²SCAN of an oxide of Bi is typically within about 10% of the measured edge of absorption."]}, "run_times": {"this_property": ["Our DFT code, r²SCAN single point with density of states (10 atoms, 5×5×5 k-mesh, 12×12×12 k-mesh for the density of states): 17 s on 16 vCPUs (AMD EPYC)."]}}